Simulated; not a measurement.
{"formula": "CaPt2Zn3", "space_group": "Cmcm", "property": "optical response and colour of a metal", "method": {"name": "r²SCAN", "program": "dft", "known_error": "In our tests on 21 metals, its reflectance near 633 nm missed the measured one by 4 percentage points in the median, but by 19 to 28 in copper, TiN and AuAl₂, and in an earlier test by 38 in VN."}, "notes": ["The spectrum is that of independent particles, without local fields or spin–orbit coupling. The free electrons' damping isn't calculated, but taken as 0.1 eV. The transitions between bands are smeared by 0.1 eV, and their lifetimes, which would smooth peaks and dips, are left out.", "A reflectance is a flat surface's at normal incidence, and the colour is that of its mirror reflection in daylight. They and ε are means over polarisations. The film is free-standing and has that mean ε, and the sunlight is AM1.5G. The sphere is far smaller than the wavelength, and a value for a range is a mean over photon energy.", "The lowest plasmon is taken as the first energy at which ε₁ rises through zero with an ε₂ under 2, or under 5 if that zero is sharp. The strongest peak of energy loss can lie far higher. Over 8 eV ε₁ often grazes zero, so the plasmon can be many eV wide, and another zero could have counted. Its energy hasn't been tested against measurement."], "values": {"unscreened_plasma_energy_of_free_electrons_eV": 3.96, "least_unscreened_plasma_energy_over_polarisations_eV": 2.93, "polarisation_of_plasmon_and_onset": "along b", "lowest_plasmon_eV": 10.85, "interband_onset_eV": null, "reflectance_percent": {"450 nm": 46, "550 nm": 55, "633 nm": 58, "650 nm": 59}, "permittivity_at_633_nm": {"ε1": -4.5, "ε2": 11}, "interband_ε2": {"0.5 eV": 89, "0.75 eV": 60, "1 eV": 31, "1.25 eV": 19, "1.5 eV": 16, "2 eV": 11, "3 eV": 9.6, "5 eV": 6.6}, "plasmonic_quality_−ε1/ε2_at_633_nm": 0.42, "colour_CIELAB": {"L*": 79, "a*": 0, "b*": 9, "C*": 9}, "sunlight_absorbed_by_an_opaque_piece_percent": 38, "daylight_through_a_10_nm_film_percent": 39, "width_of_hyperbolic_range_eV": 0.0, "absorption_of_a_small_sphere_in_water_um2_per_um3": {"400 to 700 nm": 24, "700 to 1350 nm": 5.7}, "mean_interband_ε2_from_800_to_2500_nm": 39}, "structure": {"cell": {"a": 9.383, "b": 8.276, "c": 5.567}, "sites": [["Ca", "4c", 0, 0.1487, 0.25], ["Pt", "8e", 0.2718, 0, 0], ["Zn", "4c", 0, 0.5361, 0.25], ["Zn", "8g", 0.1844, 0.765, 0.25]], "relaxed_in": "r²SCAN", "starting_structure": "a calculated one from the Alexandria database"}, "ground_state": {"method": "r²SCAN", "program": "dft", "energy_above_hull_meV_per_atom": 57, "magnetic_order": "none"}, "notes_on_the_results": {"notes": ["The free electrons' plasma energy is 3.96 eV (3.5 along a, 5.1 along b and 2.9 along c). The plasmon is given for light polarised along b, where the crystal conducts best. That polarisation's ε₁ first rises through zero at 4.22 eV, but with an ε₂ of 5.3 that is too damped to count as a plasmon. The lowest zero that is sharp, or has little loss, is the plasmon at 10.85 eV.", "For light polarised along b, the ε₂ of the transitions between bands is already over 1 at 0.3 eV, the lowest energy that is looked at, so no onset is given. A clear window, in which it stays under 1 just above the plasmon, is looked for only where the plasmon lies under 5 eV.", "At 633 nm, by axis, ε is −3.7 + 12i along a, −14 + 7.2i along b and 4.5 + 13i along c. Depending on the polarisation, it reflects 53% along a, 80% along b and 42% along c, a contrast of 39 points by the unrounded values.", "The absorption of a small sphere of it in water has no strong, clear peak between 0.5 and 5 eV, but rises to 63 μm² per μm³ by 5 eV. The sphere's plasmon needs ε₁ near −3.5 and a small ε₂.", "From 1.48 eV to 3.68 eV, ε₁ is negative for one polarisation and positive for another, and that is the widest of several such stretches. But to count as hyperbolic it has to be larger in size than ε₂ in both, and no such range is 0.05 eV wide. Within that stretch it comes nearest at 2.00 eV, where ε is −3.7 + 12i along a, −13 + 7.1i along b and 4.6 + 13i along c.", "The remaining notes are on the crystal's structure and ground state.", "The crystal lies 57 meV per atom above another structure of this formula, one built by analogy with a form of CaNi₂Zn₃, in space group P6/mmm."]}, "run_times": {"this_property": ["r²SCAN single point with independent-particle optics (12 atoms, 288 k-points, 144-point k-mesh for the optics, 178 bands, k·p interpolation between the k-points): 3.4 min on 4 vCPUs (Intel Xeon)."]}}